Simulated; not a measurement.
{"property": "binding energies and charge levels of a defect pair", "host": "bixbyite In₂O₃", "formula": "In2O3", "space_group": "Ia-3", "defect": "W on a site of In next to Zr on a site of In", "symbol": "W_In–Zr_In", "method": "The defects' values and the gaps are calculated by DFT, and not measured. The main ones are the hybrid HSE06's, with PBE0's and r²SCAN's beside them where those were obtained. The program is the DFT code, a plane-wave PAW code, at 420 eV, with one mean-value k-point in each supercell. In every functional the cell is held at r²SCAN's lattice, and the host's sites and the distances between them are r²SCAN's. At each charge r²SCAN relaxed many starts in the small cell (sites, bonds made or broken, spins and random moves), and the best of those in the main cell. HSE06 then relaxed the best few at the charges that might be stable, with further starts where a carrier might settle on one atom. PBE0, whose gap is wider, relaxed HSE06's lowest states again. Charged cells have Kumagai and Oba's correction (Phys. Rev. B 89, 195205), by our own code, with the static permittivity. Band edges are the perfect crystal's in the same functional, a hybrid's from a coarse mesh plus r²SCAN's change to a fine one, and they aren't shifted to the measured gap. As a check of the size, r²SCAN's lowest structures were relaxed again in the large cell. There is no spin–orbit coupling, dispersion term or vibrational energy. Each run's spin is collinear and fixed. Open shells with no net spin were tried only on dangling bonds in a covalent crystal, or where some moments had turned over by themselves. Holes on separate anions were mostly tried only with parallel spins, so their net spin is undecided.", "known_error": "Against 60 measured levels of pairs, most of them in Si and none a deep one in an oxide, this method's HSE06 missed by 0.09 eV on average and by at most 0.42, so close levels or spins may be in the wrong order, and 14 of the 60 came out metastable or at or beyond a band's edge. Against 18 measured binding energies HSE06 missed by 0.21 eV on average and by at most 0.74, nearly always binding too strongly. Other functionals' values weren't checked against measurements. Levels in wide-gap oxides and nitrides are probably less sure, since they move with the share of exact exchange. The large cell moved about 95% of r²SCAN's levels and bindings by 0.09 eV or less, though it tends to move a layered host's further. Searching 61 defects again, with three times the random moves, found a lower state in HSE06 for 5 of them, by 0.2 to 0.5 eV, and at 7 of 183 stable charges.", "definitions": "The two parts are nearest neighbours of their kinds of site, and an interstitial lies beside its partner or on an atom beside it. A binding energy is the separate parts' energy less the pair's, so it's positive where they attract. At a fixed charge the parts share it in the cheapest way that their counted states allow, which may leave a hole (h⁺) or an electron (e⁻) to the crystal. At a given Fermi level each has its own stable charge, and electrons come and go at that level. A neutral defect is the lowest of its neutral state and its charged ones with their carriers given to the crystal, at the band's edge or self-trapped. Each charge has the lowest sites, shape and spin that were found for it, so a level may join states on unlike sites. Levels are thermodynamic. Stable charges, structures and unlabelled values are HSE06's. A level at or just beyond an edge is of a localised state, and may lie inside the real gap, above all where HSE06's is too narrow. Another functional's values are for the same charges, from its own valence band, and may lie outside its own gap. They're left out where no such state was obtained in it, or its lowest isn't counted. A state isn't counted if a carrier has over 30% of its weight spread on the far half of the atoms, so shallow, hydrogen-like levels are missing, and such a donor or acceptor shows as charged across the gap. Nor is one in which the host breaks down at an extreme charge, by joining its anions with more holes than the parts bring or by further atoms leaving their sites, though most that have a milder charge's shape do count, as do most pairs with v_O at +2. Such states weren't searched in full. A state's energy is its cell's less the perfect cell's, with its electrons exchanged at the valence band's top and no reservoir for its atoms. Its nearest atoms are in Å from its middle. An atom's moment is the spin in its share of the cell, which can be a neighbour's dangling bond's. A small v is a vacancy.", "band_gap_eV": {"HSE06": 2.6, "PBE0": 3.3, "r2SCAN": 1.66}, "binding_energies": {"at_fixed_charge": [{"reaction": "W_In(+3) + Zr_In(+1) → W_In–Zr_In(+4)", "binding_eV": {"HSE06": -0.9, "PBE0": -0.9, "r2SCAN": -0.9, "r2SCAN_in_the_large_cell": -0.9}}, {"reaction": "W_In(+3) + Zr_In(+1) + e⁻ → W_In–Zr_In(+3)", "binding_eV": {"HSE06": -0.4}}], "by_fermi_level_in_HSE06": [{"fermi_level": "the host's own trapped hole's", "reaction": "W_In(+3) + Zr_In(+1) → W_In–Zr_In(+4)", "binding_eV": {"HSE06": -0.9}}, {"fermi_level": "mid-gap", "reaction": "W_In(+3) + Zr_In(+1) → W_In–Zr_In(+4)", "binding_eV": {"HSE06": -0.9}}, {"fermi_level": "the conduction band's bottom", "reaction": "W_In(+3) + Zr_In(+1) + e⁻ → W_In–Zr_In(+3)", "binding_eV": {"HSE06": -0.4}}], "between_neutral_defects_in_HSE06": {"binding_eV": {"HSE06": -0.4}, "with_their_carriers_in_the_crystal": ["W_In–Zr_In(+3)", "W_In(+3)", "Zr_In(+1)"]}, "further_apart_in_r2SCAN": {"charge": 4, "about": "Some pairings beyond nearest neighbours, on the nearest pair's kinds of site, each relaxed once at its spin, with no search. A negative energy means that it's bound more strongly.", "pairings": [{"sites_apart_Å": 5.08, "energy_above_the_nearest_pair_eV": {"r2SCAN": -0.09}}, {"sites_apart_Å": 5.08, "energy_above_the_nearest_pair_eV": {"r2SCAN": -0.07}}, {"sites_apart_Å": 5.13, "energy_above_the_nearest_pair_eV": {"r2SCAN": -0.13}}, {"sites_apart_Å": 5.13, "energy_above_the_nearest_pair_eV": {"r2SCAN": -0.11}}]}}, "stable_charges_in_HSE06": [4, 3], "charge_transition_levels": [{"transition": "(+4/+3)", "above_valence_band_eV": {"HSE06": 2.11, "PBE0": 2.48, "r2SCAN": 1.49}, "below_conduction_band_in_HSE06_eV": 0.5}], "parts_alone": {"W_In": {"stable_charges_in_HSE06": [3], "charge_transition_levels": [], "levels_at_or_just_beyond_an_edge_in_HSE06": [{"transition": "(+3/+2)", "above_valence_band_eV": {"HSE06": 2.62, "PBE0": 3.0, "r2SCAN": 1.94}, "below_conduction_band_in_HSE06_eV": -0.01, "below_conduction_band_in_PBE0_eV": 0.31}]}, "Zr_In": {"stable_charges_in_HSE06": [1], "charge_transition_levels": []}}, "states": [{"method": "HSE06", "charge": 4, "stable_for_fermi_levels_eV": [0.0, 2.11], "net_spin_μB": 0, "structure": "One W lies on a 6-fold site of In, with 6 O at 1.85 to 2.10 Å. One Zr lies on a 6-fold site of In, with 6 O at 2.04 to 2.26 Å. Those two atoms are 3.88 Å apart.", "energy_eV": {"HSE06": -3383.363}, "of_which_Kumagai_Oba_correction_eV": 2.367, "nearest_atoms": ["W -0.18 -1.45 -1.28", "Zr 0.18 1.45 1.28", "O 1.17 -0.62 -2.24", "O 1.17 -2.28 -0.31", "O -0.75 -2.60 -2.61", "O -0.71 -0.25 0.09", "O 1.17 -0.11 2.15", "O -1.37 2.09 2.50", "O 1.64 2.16 -0.02", "O -1.39 -0.12 -2.37", "O -1.39 -2.76 -0.17", "O 1.28 2.61 2.65", "O -1.05 2.51 -0.16"], "next_state_found": {"method": "HSE06", "higher_by_eV": {"HSE06": 0.06}, "net_spin_μB": 0, "structure": "One W lies on a 6-fold site of In, with 6 O at 1.84 to 2.11 Å. One Zr lies on a 6-fold site of In, with 6 O at 2.04 to 2.24 Å. Those two atoms are 3.85 Å apart."}}, {"method": "HSE06", "charge": 3, "stable_for_fermi_levels_eV": [2.11, 2.6], "net_spin_μB": 1, "structure": "One Zr lies on a 6-fold site of In, with 6 O at 2.01 to 2.30 Å. One W lies on a 6-fold site of In, with 6 O at 1.87 to 2.18 Å. Those two atoms are 3.38 Å apart. Its largest moments, in μB, are 0.73 on W.", "energy_eV": {"HSE06": -3381.258}, "of_which_Kumagai_Oba_correction_eV": 1.389, "nearest_atoms": ["Zr -1.10 1.27 0.17", "W 1.10 -1.27 -0.17", "O 0.55 -2.43 -1.52", "O 0.51 -0.03 1.18", "O 2.46 -2.15 0.88", "O 2.46 -0.35 -1.20", "O -1.98 2.29 -1.32", "O 0.20 2.69 0.92", "O -2.32 -0.25 0.91", "O -0.15 0.11 -1.30", "O -0.12 -2.61 1.00", "O -2.50 2.42 1.38"], "next_state_found": {"method": "HSE06", "higher_by_eV": {"HSE06": 0.14}, "net_spin_μB": 1, "structure": "One W lies on a 6-fold site of In, with 6 O at 1.90 to 2.06 Å. One Zr lies on a 6-fold site of In, with 6 O at 2.06 to 2.18 Å. Those two atoms are 3.86 Å apart. Its largest moments, in μB, are 0.74 on W."}}], "search": {"charges_tried": [2, 3, 4, 5], "r2SCAN_relaxations_in_the_small_cell": 198, "r2SCAN_relaxations_in_the_main_cell": 15, "HSE06_relaxations": 6}, "host_crystal": {"lattice": "relaxed in r²SCAN", "primitive_cell_Å": ["5.0785 5.0785 5.0785", "5.0785 -5.0785 -5.0785", "-5.0785 5.0785 -5.0785"], "atoms_Å": ["In 0.0000 0.0000 0.0000", "In 0.0000 5.0785 0.0000", "In 0.0000 0.0000 -5.0785", "In 5.0785 0.0000 0.0000", "In -2.1945 5.0785 -2.5393", "In 7.2731 0.0000 -2.5393", "In 2.1945 0.0000 -2.5393", "In 2.8840 5.0785 -2.5393", "In 2.5393 2.8840 0.0000", "In 2.5393 2.1945 -5.0785", "In 7.6178 2.1945 0.0000", "In -2.5393 2.8840 -5.0785", "In 0.0000 2.5393 -7.2731", "In 5.0785 2.5393 2.1945", "In 5.0785 2.5393 -2.8840", "In 0.0000 2.5393 -2.1945", "O 0.9685 1.4232 -3.7361", "O 4.1100 3.6553 -1.3424", "O -0.9685 3.6553 -3.7361", "O 6.0471 1.4232 -1.3424", "O 0.9685 8.7339 -1.3424", "O 4.1100 -3.6553 -3.7361", "O -0.9685 6.5017 -1.3424", "O 6.0471 -1.4232 -3.7361", "O 1.3424 6.0471 -3.6553", "O 3.7361 -0.9685 -1.4232", "O 1.3424 4.1100 -1.4232", "O 3.7361 0.9685 -3.6553", "O 3.7361 6.0471 3.6553", "O 1.3424 -0.9685 -8.7339", "O 3.7361 4.1100 1.4232", "O 1.3424 0.9685 -6.5017", "O 1.4232 6.4210 0.9685", "O 3.6553 -1.3424 -6.0471", "O 3.6553 6.4210 -0.9685", "O 1.4232 -1.3424 -4.1100", "O 3.6553 3.7361 -4.1100", "O 1.4232 1.3424 -0.9685", "O 1.4232 3.7361 -6.0471", "O 3.6553 1.3424 0.9685"], "static_permittivity_in_r2SCAN_xx_yy_zz": [10.5, 10.5, 10.5], "supercells": {"small": {"atoms": 80, "nearest_image_Å": 10.2}, "main": {"atoms": 160, "nearest_image_Å": 14.4, "matrix": [[-1, 1, 0], [-1, -1, -2], [-1, -2, -1]], "k_point": [-0.02, 0.52, -0.25]}, "large": {"atoms": 320, "nearest_image_Å": 17.6}}}, "notes_on_the_results": {"notes_with_values_in_HSE06_unless_they_name_another_method": ["In HSE06 the host traps a hole by itself, 0.11 eV from the band's edge, so a further one that a defect holds no more than 0.05 eV deeper isn't counted."]}, "run_times": ["search of many r²SCAN relaxations, four at a time, in the small cell, 8 runs (80 atoms): 534 to 3,166 s each on 16 vCPUs (AMD EPYC).", "r²SCAN relaxation, in the main cell, 20 runs: 64 to 484 s each on 8 vCPUs (AMD EPYC, Intel Xeon).", "HSE06 band edges, in the primitive cell (40 atoms): 15 s on 32 vCPUs (AMD EPYC).", "r²SCAN band edges, in the primitive cell, 2 runs (40 atoms): 7 to 12 s each on 32 vCPUs (AMD EPYC).", "HSE06 relaxation, in the main cell, 7 runs: 6 to 30 s each on one H100.", "r²SCAN relaxation, in the large cell: 54 s on 32 vCPUs (AMD EPYC).", "r²SCAN relaxation, in the large cell, 2 runs: 7 to 22 s each on one H100.", "PBE0 relaxation, in the main cell, 3 runs: 6 to 11 s each on one H100.", "PBE0 band edges, in the primitive cell (40 atoms): 12 s on 32 vCPUs (AMD EPYC)."]}